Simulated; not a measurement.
{"formula": "Ba3P4", "space_group": "Fdd2", "property": "Pockels effect", "method": {"name": "r²SCAN perturbation theory for χ⁽²⁾, the Raman tensors and the Born charges, and r²SCAN+rVV10 finite displacements for the vibrations at Γ, in a clamped cell at 0 K and at low optical frequency", "program": "The DFT code, with our own scripts for combining those by Veithen, Gonze and Ghosez's formula", "known_error": "The error of these figures isn't known, since our tests against measurement counted no such run."}, "caution": "Some of these results are doubtful; see the notes after them.", "structure": {"cell": {"a": 14.838, "b": 18.179, "c": 6.19}, "sites": [["Ba", "8a", 0, 0, 0], ["Ba", "16b", 0.0055, 0.1692, 0.4922], ["P", "16b", 0.0778, 0.4968, 0.0068], ["P", "16b", 0.097, 0.1729, 0.98]], "relaxed_in": "r²SCAN+rVV10", "starting_structure": "a measured one from the Crystallography Open Database"}, "values": {"largest_r_pm_per_V": null, "largest_n3r_pm_per_V": null, "largest_n3r_over_the_permittivity_along_the_field_pm_per_V": null}, "ground_state": {"method": "r²SCAN+rVV10", "program": "dft", "energy_above_hull_meV_per_atom": 0, "magnetic_order": "none"}, "notes_on_the_results": {"notes": ["This run failed a check, so its figures are only in these notes, as calculated, and aren't given as values. In r²SCAN+rVV10 the least direct gap is only 0.65 eV, under our limit of 0.7 eV, below which a response of third order depends strongly on the gap, and may not be converged.", "The electrons' response keeps r²SCAN's own gap, which is about 0.7 eV on its k-mesh, though a mesh can miss the band edges. The cell is clamped, as above its acoustic resonances, so the part that a piezoelectric strain adds is left out.", "r in pm/V, with its electrons' and its ions' parts in brackets, and x, y and z along a, b and c: r₃₃ = −3.33 (−3.81, +0.48), r₄₂ = +1.03 (−0.59, +1.62), r₁₃ = +0.95 (+0.18, +0.77), r₅₁ = +0.90 (+0.23, +0.68), r₂₃ = −0.66 (−0.51, −0.16), and symmetry gives the rest.", "The largest coefficient for any polarisation of the light and direction of the field is 3.33 pm/V, for light polarised along c and a field along c. The clamped permittivity along that field is 13.1.", "Of that coefficient, taken as positive, the electrons give +3.81 pm/V and the ions −0.48. The ions' largest parts come from the vibrations at 97 cm⁻¹ (−1.36 pm/V, with its kinetic energy 91% on Ba) and 162 cm⁻¹ (+0.79 pm/V, with 73% on P and 27% on Ba).", "The electrons' refractive index n at low frequency is 3.091 for light polarised along a, 2.938 along b and 2.720 along c. A field E changes the refractive index n by −n³rE/2.", "The product n³r reaches 67.0 pm/V, for about the same light and field as r.", "The ratio of n³r to the clamped permittivity along the field reaches 5.10 pm/V, for about the same light and field as r.", "The remaining notes are on the crystal's structure and ground state.", "At its size, the gap in r²SCAN+rVV10 is typically 20 to 40% too narrow, by our tests, and can be under half the real one."]}, "run_times": {"this_property": ["r²SCAN DFPT Raman tensors and χ⁽²⁾ with their ground state (14 atoms, 24 k-points, 192-point k-mesh for the density and further k-points of its own for the field's response): 3.7 min on 16 vCPUs (AMD EPYC).", "r²SCAN+rVV10 finite-difference Γ-point phonons with their ground state (14 atoms, 96 k-points): 2.7 min on 16 vCPUs (AMD EPYC).", "r²SCAN DFPT permittivity and Born charges with their ground state (14 atoms, 96 k-points, further k-points of its own for the field's response): 64 s on 16 vCPUs (AMD EPYC).", "Together these used 2.0 vCPU-hours."]}}